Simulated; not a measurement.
{"formula": "Hf2FeIr2CuGa2", "space_group": "P-4m2", "property": "magnetic moments under pressure", "method": {"name": "r²SCAN, from cells of slightly less and more volume with the shape and atoms relaxed, at 0 K", "program": "dft", "known_error": "In our tests of r²SCAN on three strongly magnetic metals, the net moment's fall with pressure was within 12% of the measured one in two of them, but three times too small in YFe₂, and in 29 crystals whose d ln m/d ln V was 1 or more, another meta-GGA found no magnetic order in half, and typically differed by a factor of two in the rest."}, "notes": ["The values leave out spin–orbit coupling.", "The remaining notes are on the crystal's structure and ground state.", "r²SCAN puts the magnetic metals Cr, Fe and Co too low in energy beside many of their compounds, so one that has been made can seem unstable, most of all where that element is among its competing phases.", "r²SCAN can give a metal moments that are too large, or that the real one lacks, and can choose the wrong order."], "values": {"log_moment_slope_with_log_volume": 2.27, "hydrostatic_bulk_modulus_GPa": 181}, "structure": {"cell": {"a": 4.394, "c": 6.267}, "sites": [["Hf", "2g", 0, 0.5, 0.2481], ["Fe", "1a", 0, 0, 0], ["Ir", "1b", 0.5, 0.5, 0], ["Ir", "1d", 0, 0, 0.5], ["Cu", "1c", 0.5, 0.5, 0.5], ["Ga", "2g", 0, 0.5, 0.755]], "relaxed_in": "r²SCAN", "starting_structure": "a calculated one from the Open Quantum Materials Database"}, "ground_state": {"method": "r²SCAN", "program": "dft", "energy_above_hull_meV_per_atom": 117, "magnetic_order": "antiferromagnetic"}, "notes_on_the_results": {"notes": ["With 2% less and more volume (steps of 0.02 in ln V), and the shape and atoms relaxed, in the same magnetic order, the pressure changes by +3.77 and −3.47 GPa, which is a bulk modulus of 181 GPa. Each 1% of volume changes a by 0.32% and c by 0.35%.", "The integral of the spin density's size, which is 0.37 μB per atom, changes by −4.84% when squeezed and by +4.23% when stretched, so d ln m/d ln V is 2.27."]}, "run_times": {"this_property": ["r²SCAN relaxation in a fixed cell, 7 runs (16 atoms, 360 k-points, spin-polarised): from 75 s (2 steps) to 3.3 min (4 steps) on 16 vCPUs (Intel Xeon), summing to 15 min."]}}